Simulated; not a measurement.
{"formula": "C6H15NO4", "space_group": "C2", "property": "electric field gradients and quadrupole couplings", "method": {"name": "r²SCAN+rVV10", "program": "dft", "known_error": "In our tests on 74 crystals, 83 quadrupole couplings of various elements lay typically 10% from the measured ones, and within 25% four times in five, though small ones can be far off."}, "notes": ["The gradients are for atoms at rest. Vzz is the tensor's principal value of largest size. A coupling is the size of eQVzz/h, for the isotope's tabulated quadrupole moment Q (Stone, IAEA, INDC(NDS)-0833, 2021). A site's number counts its element's sites in the structure's order.", "Our tests had no ²H, and no ¹⁴N in a molecule. Where water or a CH₃, NH₃ or NH₄ group turns, a measured coupling is an average, and can be far smaller.", "The remaining notes are on the crystal's structure and ground state.", "In a crystal of molecules, the gap in r²SCAN+rVV10 was typically 35 to 45% narrower than by G₀W₀ in our tests."], "caution": "Some of these results are doubtful; see the notes after them.", "values": {"sites": {"C1": {"Vzz_1e21_V_per_m2": 3.84, "asymmetry": 0.28}, "C2": {"Vzz_1e21_V_per_m2": 0.73, "asymmetry": 0.31}, "C3": {"Vzz_1e21_V_per_m2": -0.56, "asymmetry": 0.91}, "C4": {"Vzz_1e21_V_per_m2": 3.54, "asymmetry": 0.11}, "C5": {"Vzz_1e21_V_per_m2": 0.52, "asymmetry": 0.23}, "C6": {"Vzz_1e21_V_per_m2": 1.28, "asymmetry": 0.6}, "H1": {"Vzz_1e21_V_per_m2": 2.74, "asymmetry": 0.04, "isotope": "2H", "quadrupole_coupling_size_MHz": 0.189, "highest_NQR_line_MHz": 0.144}, "H2": {"Vzz_1e21_V_per_m2": 2.79, "asymmetry": 0.25, "isotope": "2H", "quadrupole_coupling_size_MHz": 0.193, "highest_NQR_line_MHz": 0.157}, "H3": {"Vzz_1e21_V_per_m2": 2.74, "asymmetry": 0.03, "isotope": "2H", "quadrupole_coupling_size_MHz": 0.19, "highest_NQR_line_MHz": 0.144}, "H4": {"Vzz_1e21_V_per_m2": 2.84, "asymmetry": 0.02, "isotope": "2H", "quadrupole_coupling_size_MHz": 0.196, "highest_NQR_line_MHz": 0.148}, "H5": {"Vzz_1e21_V_per_m2": 2.74, "asymmetry": 0.03, "isotope": "2H", "quadrupole_coupling_size_MHz": 0.189, "highest_NQR_line_MHz": 0.144}, "H6": {"Vzz_1e21_V_per_m2": 2.84, "asymmetry": 0.02, "isotope": "2H", "quadrupole_coupling_size_MHz": 0.196, "highest_NQR_line_MHz": 0.148}, "H7": {"Vzz_1e21_V_per_m2": 3.1, "asymmetry": 0.05, "isotope": "2H", "quadrupole_coupling_size_MHz": 0.214, "highest_NQR_line_MHz": 0.163}, "H8": {"Vzz_1e21_V_per_m2": 2.79, "asymmetry": 0.02, "isotope": "2H", "quadrupole_coupling_size_MHz": 0.193, "highest_NQR_line_MHz": 0.146}, "H9": {"Vzz_1e21_V_per_m2": 2.79, "asymmetry": 0.05, "isotope": "2H", "quadrupole_coupling_size_MHz": 0.193, "highest_NQR_line_MHz": 0.147}, "H10": {"Vzz_1e21_V_per_m2": 2.66, "asymmetry": 0.04, "isotope": "2H", "quadrupole_coupling_size_MHz": 0.184, "highest_NQR_line_MHz": 0.14}, "H11": {"Vzz_1e21_V_per_m2": 2.6, "asymmetry": 0.02, "isotope": "2H", "quadrupole_coupling_size_MHz": 0.179, "highest_NQR_line_MHz": 0.135}, "H12": {"Vzz_1e21_V_per_m2": 2.81, "asymmetry": 0.01, "isotope": "2H", "quadrupole_coupling_size_MHz": 0.194, "highest_NQR_line_MHz": 0.147}, "H13": {"Vzz_1e21_V_per_m2": 2.54, "asymmetry": 0.03, "isotope": "2H", "quadrupole_coupling_size_MHz": 0.175, "highest_NQR_line_MHz": 0.133}, "H14": {"Vzz_1e21_V_per_m2": 2.69, "asymmetry": 0.06, "isotope": "2H", "quadrupole_coupling_size_MHz": 0.186, "highest_NQR_line_MHz": 0.142}, "H15": {"Vzz_1e21_V_per_m2": 2.95, "asymmetry": 0.24, "isotope": "2H", "quadrupole_coupling_size_MHz": 0.204, "highest_NQR_line_MHz": 0.165}, "O1": {"Vzz_1e21_V_per_m2": -12.1, "asymmetry": 0.64, "isotope": "17O", "quadrupole_coupling_size_MHz": 7.49, "highest_NQR_line_MHz": 2.1}, "O2": {"Vzz_1e21_V_per_m2": -12.9, "asymmetry": 0.52, "isotope": "17O", "quadrupole_coupling_size_MHz": 7.96, "highest_NQR_line_MHz": 2.28}, "O3": {"Vzz_1e21_V_per_m2": 28.2, "asymmetry": 0.71, "isotope": "17O", "quadrupole_coupling_size_MHz": 17.5, "highest_NQR_line_MHz": 4.85}, "O4": {"Vzz_1e21_V_per_m2": 28.2, "asymmetry": 0.73, "isotope": "17O", "quadrupole_coupling_size_MHz": 17.4, "highest_NQR_line_MHz": 4.82}, "N": {"Vzz_1e21_V_per_m2": 2.12, "asymmetry": 0.2, "Vzz_axis": "towards a neighbouring C", "isotope": "14N", "quadrupole_coupling_size_MHz": 1.05, "highest_NQR_line_MHz": 0.838}}}, "structure": {"cell": {"a": 9.805, "b": 7.537, "c": 11.068, "beta": 97.02}, "sites": [["C", "4c", 0.0114, -0.0016, 0.137], ["C", "4c", 0.1183, 0.5096, 0.694], ["C", "4c", 0.1597, 0.1287, 0.3723], ["C", "4c", 0.1672, 0.0255, 0.1542], ["C", "4c", 0.1954, 0.085, 0.5068], ["C", "4c", 0.2248, 0, 0.2888], ["H", "4c", 0.048, 0.126, 0.3502], ["H", "4c", 0.0639, 0.6735, 0.1027], ["H", "4c", 0.0741, 0.4257, 0.7596], ["H", "4c", 0.0774, 0.4645, 0.6031], ["H", "4c", 0.0814, 0.645, 0.7042], ["H", "4c", 0.1462, 0.1783, 0.5632], ["H", "4c", 0.1427, 0.3014, 0.146], ["H", "4c", 0.1599, 0.9518, 0.5267], ["H", "4c", 0.1637, 0.2059, 0.0152], ["H", "4c", 0.1916, 0.2647, 0.3547], ["H", "4c", 0.194, 0.8646, 0.3094], ["H", "4c", 0.1943, 0.5908, 0.4635], ["H", "4c", 0.2005, 0.7412, 0.879], ["H", "4c", 0.2149, 0.9294, 0.0986], ["H", "4c", 0.2074, 0.0865, 0.8093], ["O", "4c", 0.0318, 0.8415, 0.8643], ["O", "4c", 0.0626, 0.1356, 0.8701], ["O", "4c", 0.1249, 0.5719, 0.0886], ["O", "4c", 0.1993, 0.5568, 0.2106], ["N", "4c", 0.1967, 0.2047, 0.1073]], "relaxed_in": "r²SCAN+rVV10", "starting_structure": "a measured one from the Crystallography Open Database"}, "ground_state": {"method": "r²SCAN+rVV10", "program": "dft", "energy_above_hull_meV_per_atom": 193, "magnetic_order": "none"}, "notes_on_the_results": {"notes": ["By Löwdin's projections, N's p orbital along the axis of Vzz holds 1.27 electrons, and the two across it 1.41 each on average. These counts move charge from anions to cations, so they compare only between sites with like neighbours, and to about 0.03 electron. In our tests an imbalance of under 0.2 electron followed the gradient poorly.", "Where the asymmetry is near 1, Vzz's sign and axis say little.", "The remaining notes are on the crystal's structure and ground state.", "Its volume ends 5% smaller than in the measured structure from which it began. The calculation leaves out thermal and zero-point expansion.", "Learned potentials relaxed some other structures of this formula and put them higher, and DFT didn't calculate them, so one may still be lower."]}, "run_times": {"this_property": ["r²SCAN+rVV10 single point with electric field gradients (52 atoms, 100 k-points): 20 s on 16 vCPUs (AMD EPYC).", "r²SCAN+rVV10 single point (52 atoms, 100 k-points): 28 s on 16 vCPUs (AMD EPYC).", "Together these used 13 vCPU-minutes."]}}